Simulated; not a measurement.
{"formula": "FeCu5", "space_group": "C2/m", "property": "relaxed structure and formation energy", "method": {"name": "r²SCAN", "program": "dft", "known_error": "On magnetic metals in our tests, it missed measured formation enthalpies by 0.08 eV per atom and volumes by 2% on average. Its competing phases and elements may have used any of our builds. Put on one zero, their energies agreed within 0.13 meV per atom in nine of ten, but about one magnetic run in fifty ended in another state."}, "notes": ["A learned potential took the relaxation's first steps, and DFT finished it. No distortion of lower symmetry was looked for, except any that an order of spins or orbitals brings, so the crystal may be unstable against one.", "The hull is built from a list of measured and predicted phases of these elements, in the same method. Most of those were relaxed by a learned potential and then loosely by DFT, which in a few left the potential's cell as it was.", "In our tests the cohesive energies of 22 transition metals missed by 0.4 eV per atom on average, and a compound carries its elements' errors in proportion.", "The states at the Fermi level are averaged over about 0.1 eV.", "A label such as Cu1 counts that element's sites, in the structure's order.", "The formation energy is relative to ferromagnetic bcc Fe and fcc Cu.", "Our list of phases has no other structure of this formula, so none was compared.", "r²SCAN puts the magnetic metals Cr, Fe and Co too low in energy beside many of their compounds, so one that has been made can seem unstable, most of all where that element is among its competing phases. In our tests, the formation energies of CoSb, Co₂P, Zr₂Co, HfCo₂, FeGe, FeSi and Cr₃Si lay about 0.1 to 0.2 eV per atom above measured ones, but those of Pt's alloys with Cr or Fe (CrPt₃, FePt, FePt₃ and Fe₃Pt) lay about as far below.", "r²SCAN can give a metal moments that are too large, or that the real one lacks, and can choose the wrong order."], "values": {"formation_energy_eV_per_atom": 0.085, "energy_above_hull_meV_per_atom": 85, "cohesive_energy_eV_per_atom": 3.94, "band_gap_eV": 0.0, "states_at_fermi_level_per_eV_per_atom": 0.48, "unenhanced_sommerfeld_coefficient_mJ_per_K2_per_mol_of_atoms": 1.14, "density_g_per_cm3": 8.91, "volume_Å3_per_atom": 11.6, "magnetic_order": "antiferromagnetic", "kind_of_order_is_decided_in_this_method": true, "net_moment_μB_per_formula_unit": 0.0, "dimensions_of_bonding": 3, "is_polar": false, "nearest_neighbours_Å": {"Cu–Cu": 2.51, "Fe–Fe": 2.51}, "neighbours": {"Fe": "2 Fe at 2.51 Å and 10 Cu (6 at 2.55 and 4 at 2.56 Å) [cuboctahedron]", "Cu1": "10 Cu (2 at 2.51, 4 at 2.54 and 4 at 2.55 Å) and 2 Fe at 2.55 Å [cuboctahedron]", "Cu2": "10 Cu at 2.51 to 2.57 Å and 2 Fe at 2.56 Å [cuboctahedron]", "Cu3": "10 Cu (2 at 2.51, 7 at 2.54 and 1 at 2.57 Å) and 2 Fe at 2.55 Å [cuboctahedron]"}, "lowest_mixture_of_other_formulas": [{"formula": "Cu", "share_of_atoms": 0.833}, {"formula": "Fe", "share_of_atoms": 0.167}], "energy_above_that_mixture_meV_per_atom": 85}, "structure": {"cell": {"a": 11.142, "b": 2.511, "c": 5.109, "beta": 103.18}, "sites": [["Fe", "2a", 0, 0, 0], ["Cu", "2c", 0, 0, 0.5], ["Cu", "4i", 0.3321, 0, 0.1673], ["Cu", "4i", 0.3336, 0, 0.6644]], "relaxed_in": "r²SCAN", "before_relaxation": {"source": "a calculated one from the Alexandria database", "space_group": "C2/m", "cell": {"a": 11.141, "b": 2.535, "c": 5.228, "beta": 103.43}, "sites": [["Fe", "2a", 0, 0, 0], ["Cu", "2c", 0, 0, 0.5], ["Cu", "4i", 0.3331, 0, 0.1669], ["Cu", "4i", 0.334, 0, 0.6656]]}}, "run_times": {"relaxation_and_ground_state": ["The learned potential PET-OMat, first guess at the structure, which DFT may not use (6 atoms): 10 s on 4 vCPUs (Intel Xeon).", "r²SCAN single point, 8 runs (6 atoms): from 7 s (144 k-points, spin-polarised) to 19 s (640 k-points, spin-polarised, light settings) on 4 vCPUs (AMD EPYC), summing to 1.9 min.", "r²SCAN single point, 10 runs (spin-polarised): from 10 s (12 atoms, 270 k-points, light settings) to 1.9 min (24 atoms, 160 k-points, light settings) on 16 vCPUs, summing to 5.9 min.", "r²SCAN relaxation, 2 runs (spin-polarised, 5 steps): 16 s (6 atoms, 648 k-points) and 43 s (12 atoms, 640 k-points) on 16 vCPUs (AMD EPYC).", "r²SCAN single point with band energies, 2 runs (12 atoms, 640 k-points, spin-polarised): 39 s (bands at 220 k-points) and 42 s (bands at 221 k-points) on 16 vCPUs (AMD EPYC).", "Together these used 2.3 vCPU-hours."]}}